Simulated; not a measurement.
{"formula": "Ca3Ir2Cu2Si4", "space_group": "Immm", "property": "Mössbauer parameters", "of": {"nucleus": "193Ir"}, "method": {"name": "r²SCAN", "program": "dft", "known_error": "These runs use's own PAW data, which differ from the ground state's."}, "notes": ["Spin–orbit coupling is left out, which can move the gradients at and beside Ir. In our tests it moved some heavy elements' by next to nothing, and Bi's in Bi₂Se₃ by over half."], "structure": {"cell": {"a": 4.096, "b": 4.124, "c": 23.751}, "sites": [["Ca", "2a", 0, 0, 0], ["Ca", "4j", 0.5, 0, 0.1457], ["Ir", "4i", 0, 0, 0.2493], ["Cu", "4j", 0.5, 0, 0.4024], ["Si", "4i", 0, 0, 0.4506], ["Si", "4j", 0.5, 0, 0.3025]], "relaxed_in": "r²SCAN", "starting_structure": "a guess, made by putting other elements into another crystal's structure, and relaxing or resizing it with learned potentials"}, "values": {"sites": {"Ir": {"isomer_shift_mm_per_s": 0.03, "quadrupole_splitting_mm_per_s": 2.28, "Vzz_1e21_V_per_m2": 14.8, "asymmetry": 0.02, "Vzz_axis": "along c"}}}, "ground_state": {"method": "r²SCAN", "program": "dft", "energy_above_hull_meV_per_atom": 0, "magnetic_order": "none"}, "notes_on_the_results": {"notes": ["The parameters are for atoms at rest. Velocities are for the γ ray of 73 keV. The splitting has the sign of eQVzz, for the ground level's tabulated quadrupole moment Q of +751 mb (Stone, IAEA, INDC(NDS)-0833, 2021).", "By Löwdin's projections in the DFT code, Ir's d orbitals hold 8.13 electrons, and dxy + dx²−y² − (dxz + dyz)/2 − dz² is −0.24, with z along the axis of Vzz. These counts move charge from anions to cations, so they compare only between sites with like neighbours, and to about 0.03 electron. A positive imbalance makes Vzz more positive, but uneven p orbitals, which aren't counted, often outweigh it.", "The isomer shift is against Ir metal, from the density at the nucleus by a straight line that is fitted to the measured shifts of 7 sites. So few sites make the known error itself unsure, and five of them are complex ions, which we calculated in salts of our own choice."]}, "run_times": {"this_property": ["r²SCAN single point with electric field gradients (11 atoms, 960 k-points): 2.5 min on 4 vCPUs (Intel Xeon).", "r²SCAN single point with electric field gradients on a coarser k-mesh as a check (11 atoms, 480 k-points): 67 s on 4 vCPUs (Intel Xeon).", "r²SCAN single point (11 atoms, 480 k-points): 35 s on 4 vCPUs (AMD EPYC).", "Together these used 17 vCPU-minutes."]}}